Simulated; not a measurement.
{"formula": "Pt2ZrO6", "space_group": "P-31m", "property": "spin–orbit splittings at the band edges", "method": {"name": "r²SCAN with spin–orbit coupling", "program": "dft", "known_error": "In our tests on 11 semiconductors with no atom heavier than tellurium, r²SCAN's split-off energies were typically 5% under the measured ones (in Carrier and Wei, arXiv:cond-mat/0403409), while its gaps are usually too narrow, and its spin splittings have had only one test against measurement (Sakano et al., arXiv:1205.3005)."}, "notes": ["The bands, and so the gap, were made self-consistent with spin–orbit coupling, with no atom moved.", "The crystal has an inversion, which with time reversal keeps every level twofold, so no band's spins are split.", "The remaining notes are on the crystal's structure and ground state.", "In our tests on compounds of Rh, Ir, Pd, Pt or Au with oxygen or a halogen, the gap in r²SCAN was typically 30 to 50% narrower than HSE06's, which may itself be too wide.", "With spin–orbit coupling a gap in r²SCAN is usually too narrow, so it needn't be nearer the real one than the gap without."], "structure": {"cell": {"a": 5.198, "c": 4.426}, "sites": [["Pt", "2c", "1/3", "2/3", 0], ["Zr", "1b", 0, 0, 0.5], ["O", "6k", 0.3406, 0, 0.2365]], "relaxed_in": "r²SCAN", "starting_structure": "a calculated one from the Alexandria database"}, "values": {"r²SCAN_gap_without_the_coupling_eV": 1.91, "r²SCAN_gap_with_the_coupling_eV": 1.74, "valence_top_at": "Γ", "conduction_bottom_at": "Γ", "valence_spin_splitting_meV": 0, "valence_spin_splitting_coefficient_α_eV_Å": 0, "conduction_spin_splitting_meV": 0, "conduction_spin_splitting_coefficient_α_eV_Å": 0}, "ground_state": {"method": "r²SCAN", "program": "dft", "energy_above_hull_meV_per_atom": 68, "magnetic_order": "none"}, "notes_on_the_results": {"notes": ["Without the coupling, neither edge is a threefold level that lies clear of the other bands, so no split-off energy is given."]}, "run_times": {"this_property": ["r²SCAN+SOC single point with band energies (9 atoms, 96 k-points, with a search for the band edges over many further k-points): 6 s on 16 vCPUs (AMD EPYC)."]}}